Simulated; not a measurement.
{"series": "BHOC(CF3)(CHC(CF3)(O))* → BOC(CF3)(CHC(CF3)(O))* + H*, on the clean faces of conductors", "what_changes": "the face", "about": "These values are gathered from the members' own records, and the series may have further members that aren't given here. A pair of members is compared in the methods that have both. The methods disagree on it if two put it in opposite orders, each by more than any stated margin, and it's otherwise too close to tell if one is within that margin. Signs are counted likewise. A percentage is null where the mean size is within the margin. Agreement between methods doesn't show that they're right.", "quantities": [{"quantity": "the reaction's energy, in eV", "methods_and_checks": ["Plane-wave PAW DFT. rev-vdW-DF2 made the structures and vibrations, from starts that learned potentials proposed, and r²SCAN+rVV10, optB88-vdW and RPBE are single points on those structures. optB88-vdW is close kin to rev-vdW-DF2, so their agreement shows little, and RPBE has no dispersion, so it binds large fragments too weakly. A star marks what is adsorbed. Each fragment is alone in its cell on a clean face, where a film that grows is crowded and rough. Energies are electronic, with no zero-point energy unless they say so. Against 9 binding energies of H, O and small molecules on Ru, Rh and Ir, derived from measurements, the mean absolute error was 0.33 eV (29% of the mean size) in rev-vdW-DF2, 0.49 (43%) in r²SCAN+rVV10, 0.33 (29%) in optB88-vdW and 0.29 (25%) in RPBE. In rev-vdW-DF2, all of them were too strong. RPBE's error is mostly that of NH₃ and two alkanes, which it binds too weakly or not at all. In rev-vdW-DF2, 7 differences between them of over 0.2 eV (0.61 on average) were 25% off, and 100% had the right sign. So rev-vdW-DF2 missed our pass mark (0.2 eV and 25%, with differences under 50% off and 85% right in sign). Trends between faces are barely tested. No measured case had a halogen, a precursor or a large ligand, or was on Mo or a compound."], "members": [{"member": "Cu(111)", "rev-vdW-DF2": 0.1, "r²SCAN+rVV10": 0.33, "optB88-vdW": 0.12, "RPBE": -0.78}, {"member": "Ir(100)", "rev-vdW-DF2": -0.85, "r²SCAN+rVV10": -1.02, "optB88-vdW": -0.65, "RPBE": -0.86}, {"member": "Ir(111)", "rev-vdW-DF2": -0.61, "r²SCAN+rVV10": -0.73, "optB88-vdW": -0.45, "RPBE": -0.47}, {"member": "Ir(211)", "rev-vdW-DF2": -1.13, "r²SCAN+rVV10": -1.31, "optB88-vdW": -1.0, "RPBE": -0.94}, {"member": "Rh(100)", "rev-vdW-DF2": -0.78, "r²SCAN+rVV10": -0.84, "optB88-vdW": -0.78, "RPBE": -0.8}, {"member": "Rh(111)", "rev-vdW-DF2": -0.09, "r²SCAN+rVV10": -0.1, "optB88-vdW": -0.07, "RPBE": -0.08}, {"member": "Rh(211)", "rev-vdW-DF2": -0.82, "r²SCAN+rVV10": -0.96, "optB88-vdW": -0.8, "RPBE": -0.61}, {"member": "Ru(0001)", "rev-vdW-DF2": 0.0, "r²SCAN+rVV10": -0.06, "optB88-vdW": 0.05, "RPBE": 0.04}], "agreement": {"margin": 0.05, "all methods but RPBE": {"on_each_member's_sign": {"agree": 7, "disagree": 0, "too_close_to_tell": 1}, "on_each_pair's_order": {"agree": 24, "disagree": 2, "too_close_to_tell": 2}}, "all methods": {"on_each_member's_sign": {"agree": 6, "disagree": 1, "too_close_to_tell": 1}, "on_each_pair's_order": {"agree": 19, "disagree": 7, "too_close_to_tell": 2}}, "r²SCAN+rVV10 against rev-vdW-DF2": {"on_each_member's_sign": {"agree": 7, "disagree": 0, "too_close_to_tell": 1}, "on_each_pair's_order": {"agree": 25, "disagree": 0, "too_close_to_tell": 3}, "mean_difference": -0.0638, "mean_absolute_difference_as_percent_of_the_mean_size": 22.1, "mean_absolute_difference_in_changes_between_members_as_percent_of_their_mean_size": 26.1}, "optB88-vdW against rev-vdW-DF2": {"on_each_member's_sign": {"agree": 7, "disagree": 0, "too_close_to_tell": 1}, "on_each_pair's_order": {"agree": 25, "disagree": 1, "too_close_to_tell": 2}, "mean_difference": 0.075, "mean_absolute_difference_as_percent_of_the_mean_size": 13.7, "mean_absolute_difference_in_changes_between_members_as_percent_of_their_mean_size": 16.2}, "RPBE against rev-vdW-DF2": {"on_each_member's_sign": {"agree": 6, "disagree": 1, "too_close_to_tell": 1}, "on_each_pair's_order": {"agree": 21, "disagree": 4, "too_close_to_tell": 3}, "mean_difference": -0.04, "mean_absolute_difference_as_percent_of_the_mean_size": 34.2, "mean_absolute_difference_in_changes_between_members_as_percent_of_their_mean_size": 60.2}}}, {"quantity": "the barrier, as the rise from the reactants to the highest of them, the top and the products, in eV", "methods_and_checks": ["Plane-wave PAW DFT. rev-vdW-DF2 made the structures and vibrations, from starts that learned potentials proposed, and r²SCAN+rVV10, optB88-vdW and RPBE are single points on those structures. optB88-vdW is close kin to rev-vdW-DF2, so their agreement shows little, and RPBE has no dispersion, so it binds large fragments too weakly. A star marks what is adsorbed. Each fragment is alone in its cell on a clean face, where a film that grows is crowded and rough. Energies are electronic, with no zero-point energy unless they say so. Against 15 barriers of small molecules on Ru, Rh, Ir and NiAl, derived from measurements (three are those of functionals that match molecular beams, one of them RPBE), the mean absolute error was 0.41 eV (46% of the mean size) in rev-vdW-DF2, 0.50 (55%) in r²SCAN+rVV10, 0.35 (39%) in optB88-vdW and 0.16 (18%) in RPBE. On average rev-vdW-DF2 put the 7 from the gas 0.56 eV (77%) too low, the 5 splittings on the surface 0.29 eV (31%) too low and the 3 recombinations 0.28 eV (22%) too high. In rev-vdW-DF2, 29 differences between them of over 0.2 eV (0.87 on average) were 58% off, and 86% had the right sign. So rev-vdW-DF2 missed our pass mark (0.2 eV and 25%, with differences under 50% off and 85% right in sign). RPBE met it. Trends between faces are barely tested. No measured case had a halogen, a precursor or a large ligand, or was on Mo or a silicide."], "members": [{"member": "Cu(111)", "rev-vdW-DF2": 0.54, "r²SCAN+rVV10": 0.79, "optB88-vdW": 0.57, "RPBE": 0.0}, {"member": "Ir(100)", "note": "The saddle's mode hardly changes the reacting B–H distance, so it's mainly another motion, such as a turn, a slide or an approach to the slab.", "rev-vdW-DF2": 0.13, "r²SCAN+rVV10": 0.09, "optB88-vdW": 0.2, "RPBE": 0.22}, {"member": "Ir(111)", "rev-vdW-DF2": 0.21, "r²SCAN+rVV10": 0.11, "optB88-vdW": 0.38, "RPBE": 0.37}, {"member": "Ir(211)", "rev-vdW-DF2": 0.54, "r²SCAN+rVV10": 0.59, "optB88-vdW": 0.56, "RPBE": 0.33}, {"member": "Rh(100)", "rev-vdW-DF2": 0.25, "r²SCAN+rVV10": 0.29, "optB88-vdW": 0.28, "RPBE": 0.3}, {"member": "Rh(111)", "rev-vdW-DF2": 0.04, "r²SCAN+rVV10": 0.03, "optB88-vdW": 0.03, "RPBE": 0.02}, {"member": "Rh(211)", "rev-vdW-DF2": 0.1, "r²SCAN+rVV10": 0.09, "optB88-vdW": 0.1, "RPBE": 0.08}, {"member": "Ru(0001)", "rev-vdW-DF2": 0.2, "r²SCAN+rVV10": 0.13, "optB88-vdW": 0.23, "RPBE": 0.21}], "agreement": {"margin": 0.05, "all methods but RPBE": {"on_each_member's_sign": {"agree": 7, "disagree": 0, "too_close_to_tell": 1}, "on_each_pair's_order": {"agree": 19, "disagree": 1, "too_close_to_tell": 8}}, "all methods": {"on_each_member's_sign": {"agree": 6, "disagree": 0, "too_close_to_tell": 2}, "on_each_pair's_order": {"agree": 11, "disagree": 7, "too_close_to_tell": 10}}, "r²SCAN+rVV10 against rev-vdW-DF2": {"on_each_member's_sign": {"agree": 7, "disagree": 0, "too_close_to_tell": 1}, "on_each_pair's_order": {"agree": 19, "disagree": 0, "too_close_to_tell": 9}, "mean_difference": 0.0137, "mean_absolute_difference_as_percent_of_the_mean_size": 28.4, "mean_absolute_difference_in_changes_between_members_as_percent_of_their_mean_size": 54.2}, "optB88-vdW against rev-vdW-DF2": {"on_each_member's_sign": {"agree": 7, "disagree": 0, "too_close_to_tell": 1}, "on_each_pair's_order": {"agree": 22, "disagree": 0, "too_close_to_tell": 6}, "mean_difference": 0.0425, "mean_absolute_difference_as_percent_of_the_mean_size": 17.9, "mean_absolute_difference_in_changes_between_members_as_percent_of_their_mean_size": 27.0}, "RPBE against rev-vdW-DF2": {"on_each_member's_sign": {"agree": 6, "disagree": 0, "too_close_to_tell": 2}, "on_each_pair's_order": {"agree": 14, "disagree": 5, "too_close_to_tell": 9}, "mean_difference": -0.06, "mean_absolute_difference_as_percent_of_the_mean_size": 54.7, "mean_absolute_difference_in_changes_between_members_as_percent_of_their_mean_size": 109.4}}}]}